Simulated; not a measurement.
{"formula": "Ta2Ni9Ge", "space_group": "P4/mmm", "property": "relaxed structure and formation energy", "method": {"name": "r²SCAN", "program": "dft", "known_error": "On magnetic metals in our tests, it missed measured formation enthalpies by 0.08 eV per atom and volumes by 2% on average. Its competing phases and elements may have used any of our builds. Put on one zero, their energies agreed within 0.13 meV per atom in nine of ten, but about one magnetic run in fifty ended in another state."}, "notes": ["A learned potential took the relaxation's first steps, and DFT finished it. No distortion of lower symmetry was looked for, except any that an order of spins or orbitals brings, so the crystal may be unstable against one.", "The values with spin–orbit coupling rest on a further run, with no atom moved and the spins started along c. All the others leave it out.", "The hull is built from a list of measured and predicted phases of these elements, in the same method. Most of those were relaxed by a learned potential and then loosely by DFT, which in a few left the potential's cell as it was.", "In our tests the cohesive energies of 22 transition metals missed by 0.4 eV per atom on average, and a compound carries its elements' errors in proportion.", "The states at the Fermi level are averaged over about 0.1 eV.", "A label such as Ni1 counts that element's sites, in the structure's order.", "The formation energy is relative to bcc Ta, ferromagnetic fcc Ni and diamond Ge.", "Our list of phases has no other structure of this formula, so none was compared."], "caution": "Some of these results are doubtful; see the notes after them.", "structure": {"cell": {"a": 3.617, "c": 10.765}, "sites": [["Ta", "2g", 0, 0, 0.3266], ["Ni", "1c", 0.5, 0.5, 0], ["Ni", "2e", 0, 0.5, 0.5], ["Ni", "2h", 0.5, 0.5, 0.3335], ["Ni", "4i", 0, 0.5, 0.1642], ["Ge", "1a", 0, 0, 0]], "relaxed_in": "r²SCAN", "before_relaxation": {"source": "a calculated one from the Alexandria database", "space_group": "P4/mmm", "cell": {"a": 3.653, "c": 10.905}, "sites": [["Ta", "2g", 0, 0, 0.3272], ["Ni", "1c", 0.5, 0.5, 0], ["Ni", "2e", 0, 0.5, 0.5], ["Ni", "2h", 0.5, 0.5, 0.3333], ["Ni", "4i", 0, 0.5, 0.1645], ["Ge", "1a", 0, 0, 0]]}}, "values": {"formation_energy_eV_per_atom": -0.255, "energy_above_hull_meV_per_atom": 54, "cohesive_energy_eV_per_atom": 5.39, "band_gap_eV": 0.0, "states_at_fermi_level_per_eV_per_atom": 0.69, "unenhanced_sommerfeld_coefficient_mJ_per_K2_per_mol_of_atoms": 1.64, "density_g_per_cm3": 11.35, "volume_Å3_per_atom": 11.74, "magnetic_order": "ferromagnetic", "kind_of_order_is_decided_in_this_method": false, "net_moment_μB_per_formula_unit": 0.65, "formation_energy_with_spin_orbit_eV_per_atom": -0.26, "band_gap_with_spin_orbit_eV": 0.0, "dimensions_of_bonding": 3, "is_polar": false, "nearest_neighbours_Å": {"Ta–Ni": 2.52, "Ni–Ge": 2.53, "Ni–Ni": 2.53}, "neighbours": {"Ta": "12 Ni (4 at 2.52, 4 at 2.56 and 4 at 2.60 Å) [cuboctahedron]", "Ni1": "8 Ni at 2.53 Å and 4 Ge at 2.56 Å [cuboctahedron]", "Ni2": "8 Ni (4 at 2.55 and 4 at 2.56 Å) and 4 Ta at 2.60 Å [cuboctahedron]", "Ni3": "8 Ni (4 at 2.55 and 4 at 2.57 Å) and 4 Ta at 2.56 Å [cuboctahedron]", "Ni4": "2 Ta at 2.52 Å, 8 Ni (2 at 2.53, 4 at 2.56 and 2 at 2.57 Å) and 2 Ge at 2.53 Å [cuboctahedron]", "Ge": "12 Ni (8 at 2.53 and 4 at 2.56 Å) [cuboctahedron]"}, "shortest_distances_of_other_pairs_Å": {"Ta–Ge": 3.52, "Ta–Ta": 3.62, "Ge–Ge": 3.62}, "lowest_mixture_of_other_formulas": [{"formula": "TaNi3", "space_group": "I4/mmm", "share_of_atoms": 0.556, "formation_energy_eV_per_atom": -0.341, "structure_is_from": "the Materials Project"}, {"formula": "TaNi12Ge3", "space_group": "P4/mmm", "share_of_atoms": 0.444, "formation_energy_eV_per_atom": -0.269, "structure_is_from": "Alexandria"}], "energy_above_that_mixture_meV_per_atom": 54}, "notes_on_the_results": {"notes": ["The magnetic order is undecided, since the lowest states are too close to rank with confidence. DFT often gives a metal weak moments that the real one lacks, so this one's may not be real.", "Its states at the Fermi level have no value with spin–orbit coupling, since the ground state and the further runs with it and without it don't all have the same net moment, which may or may not be the coupling's doing."]}, "run_times": {"relaxation_and_ground_state": ["The learned potential PET-OMat, first guess at the structure, which DFT may not use (12 atoms): 12 s on 4 vCPUs (AMD EPYC).", "r²SCAN single point, 4 runs (12 atoms): from 9 s (256 k-points, light settings) to 38 s (256 k-points, spin-polarised, light settings) on 4 vCPUs, summing to 81 s.", "r²SCAN single point, 8 runs (spin-polarised): from 16 s to 56 s (both of those: 24 atoms, 128 k-points, light settings) on 16 vCPUs (AMD EPYC), summing to 4.0 min.", "r²SCAN relaxation (12 atoms, 256 k-points, spin-polarised, 5 steps): 16 s on 16 vCPUs (AMD EPYC).", "r²SCAN single point with band energies (12 atoms, 784 k-points, bands at 170 k-points, spin-polarised): 24 s on 16 vCPUs (AMD EPYC).", "r²SCAN single point with density of states, 2 runs (12 atoms, 128 k-points, 1,024-point k-mesh for the density of states, spin-polarised): 16 to 18 s each on 16 vCPUs (AMD EPYC).", "r²SCAN+SOC single point with density of states (12 atoms, 128 k-points, 1,024-point k-mesh for the density of states): 53 s on 16 vCPUs (AMD EPYC).", "Together these used 1.7 vCPU-hours."]}}